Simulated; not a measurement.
{"formula": "CH5SeSBr3", "space_group": "P1", "property": "band gap", "method": {"name": "HSE06, without phonons or spin–orbit coupling, but for the values that name the coupling", "program": "dft", "known_error": "In our tests on 27 semiconductors to which it gave under 1 eV, HSE06 missed the measured gap by 0.2 eV on average."}, "notes": ["Coordinates of k are in the reciprocal axes of the conventional cell."], "caution": "The crystal's structure or ground state is in some doubt; see the notes after the results.", "structure": {"cell": {"a": 5.115, "b": 8.326, "c": 9.109, "alpha": 88.08, "beta": 89.08, "gamma": 89.94}, "sites": [["C", "1a", 0, 0, 0], ["C", "1a", -0.0092, 0.5841, 0.2732], ["H", "1a", -0.0058, 0.5171, 0.1729], ["H", "1a", 0.1665, 0.6564, 0.2822], ["H", "1a", 0.1711, 1.0755, 0.0129], ["H", "1a", 0.1974, 0.025, 0.7563], ["H", "1a", 0.1816, 0.3477, 0.3773], ["H", "1a", 0.7881, 0.3482, 0.3755], ["H", "1a", 0.8092, 0.0263, 0.7576], ["H", "1a", 0.816, 0.658, 0.2808], ["H", "1a", 1.0062, 0.8948, 0.0736], ["H", "1a", 0.8218, 0.0688, 0.0173], ["Se", "1a", 0.5241, 0.4733, 0.8383], ["Se", "1a", 0.464, 0.9546, 0.3698], ["S", "1a", -0.0173, 0.4445, 0.4293], ["S", "1a", 0.0017, 0.9265, 0.8143], ["Br", "1a", 0.0049, 1.0035, 0.4242], ["Br", "1a", 0.5016, 0.7198, -0.0105], ["Br", "1a", 0.4864, 0.2492, 0.2163], ["Br", "1a", 0.5055, 0.21, 0.6775], ["Br", "1a", 0.4818, 0.7149, 0.5375], ["Br", "1a", 0.9775, 0.4199, 0.8917]], "relaxed_in": "r²SCAN+rVV10", "starting_structure": "a calculated one from the Alexandria database"}, "values": {"band_gap_eV": 0.93, "gap_type": "indirect", "valence_top_at": "zone-boundary point k = (0.5, 0.5, 0)", "conduction_bottom_at": "zone-boundary point k = (0.5, 0, 0)", "least_direct_gap_eV": 0.99, "least_direct_gap_at": "zone-boundary point k = (0.5, 0.5, 0)", "band_gap_with_spin_orbit_eV": 0.93}, "ground_state": {"method": "r²SCAN+rVV10", "program": "dft", "energy_above_hull_meV_per_atom": 24, "band_gap_eV": 0.37, "magnetic_order": "none"}, "notes_on_the_results": {"notes": ["Spin–orbit coupling doesn't change the gap in r²SCAN on this structure, and so is taken not to change HSE06's.", "The remaining notes are on the crystal's structure and ground state.", "The crystal's relaxation moved far from the starting structure."]}, "run_times": {"this_property": ["HSE06 single point with band energies (22 atoms, 48 k-points, bands at 5 k-points): 69 s on 32 vCPUs (Intel Xeon).", "r²SCAN single point (22 atoms, 24 k-points): 25 s on 4 vCPUs (Intel Xeon).", "r²SCAN single point (22 atoms, 96 k-points): 25 s on 16 vCPUs (Intel Xeon).", "r²SCAN single point with band energies, 2 runs (22 atoms, 60 k-points): 14 s (bands at 14 k-points) and 26 s (bands at 177 k-points) on 16 vCPUs (Intel Xeon).", "r²SCAN+SOC single point with band energies (22 atoms, 48 k-points, with a search for the band edges over many further k-points): 1.9 min on 16 vCPUs (Intel Xeon).", "Together these used 86 vCPU-minutes.", "Of these, the runs added for a study of the band edges with spin–orbit coupling (methods run: r²SCAN, r²SCAN+SOC) used 49 vCPU-minutes.", "A calculation may also rest on runs that weren't added for it."]}}